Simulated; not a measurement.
{"formula": "MgVGe", "space_group": "P4/nmm", "property": "plasma frequency and Fermi velocity", "method": {"name": "r²SCAN", "program": "The DFT code and BoltzTraP2 26.3.1", "known_error": "In our tests on 28 metals, its plasma frequencies missed the measured ones by 13% in the median and were mostly too high, most of all in the magnets Fe and FeSn, at 1.7 and 2.6 times the measured."}, "notes": ["BoltzTraP2 interpolated the bands from 3000 irreducible k-points. The sums over the Fermi surface are at 300 K, without spin–orbit coupling, averaged over magnetic domains. The plasma frequency is Drude's, unscreened. All electrons are taken to have one mean free path λ, which isn't calculated. Correlations that make electrons heavier are left out.", "These are the figures of the magnetic order that is given, and can change much with that order.", "The remaining notes are on the crystal's structure and ground state.", "r²SCAN can give a metal moments that are too large, or that the real one lacks, and can choose the wrong order."], "caution": "Some of these results are doubtful; see the notes after them.", "structure": {"origin_choice": 2, "cell": {"a": 3.884, "c": 6.761}, "sites": [["Mg", "2c", 0.25, 0.25, 0.3415], ["V", "2a", 0.75, 0.25, 0], ["Ge", "2c", 0.25, 0.25, 0.7495]], "relaxed_in": "r²SCAN", "starting_structure": "a calculated one from the Alexandria database"}, "values": {"plasma_frequency_eV": 0.82, "rms_fermi_velocity_1e5_m_per_s": 2.24, "resistivity_times_mean_free_path_1e-16_ohm_m2": 174, "lowest_plasma_frequency_eV": 0.71, "highest_plasma_frequency_eV": 1.02, "resistivity_times_mean_free_path_along_best_axis_1e-16_ohm_m2": 114, "resistivity_times_mean_free_path_along_worst_axis_1e-16_ohm_m2": 238}, "ground_state": {"method": "r²SCAN", "program": "dft", "energy_above_hull_meV_per_atom": 62, "magnetic_order": "antiferromagnetic"}, "notes_on_the_results": {"notes": ["The plasma frequency is 0.71 eV in the ab plane and 1.02 along c, with a root mean square of 0.82. On their own k-mesh, these sums have 0.088 states per eV and atom at the Fermi level.", "The resistivity times λ is 238 × 10⁻¹⁶ Ω m² in the ab plane and 114 along c, with a harmonic mean of 174.", "In this method it has few carriers, whose number rests on a slight overlap of the bands, so these figures are only rough."]}, "run_times": {"this_property": ["r²SCAN single point with band energies, 13 runs (12 atoms, 480 k-points, spin-polarised): from 17 s (bands at 75 k-points) to 46 s (bands at 750 k-points) on 16 vCPUs (AMD EPYC), summing to 7.0 min.", "BoltzTraP2, band interpolation and Boltzmann transport, 5 runs (12 atoms): from 3 s (12 bands, 75 irreducible k-points) to 68 s (12 bands, 3,000 irreducible k-points) on 4 vCPUs (AMD EPYC), summing to 86 s.", "Together these used 1.9 vCPU-hours."]}}